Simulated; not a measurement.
{"formula": "Sm2SiO4Se", "space_group": "Pbcm", "property": "core-level binding energy in X-ray photoemission", "of": {"line": "O 1s"}, "method": {"name": "HSE06 without the valence electrons' spin–orbit coupling, with a core electron taken out of one atom in a supercell of 64 atoms, and the valence electrons relaxed (ΔSCF)", "program": "our DFT code", "known_error": "In our tests without moments, this calculation in HSE06 missed 25 measured lines of B to Ti by 0.45 eV on average, mostly on the low side."}, "notes": ["The hole leaves the supercell charged. Our DFT code adds 0.43 eV for its periodic images, with the electrons' permittivity of 4.8 to 4.9 that it gives in r²SCAN.", "Counted from the valence band's top, an energy tells as much of that top as of the atom's charge, and a spectrum that is counted from the Fermi level would lie higher.", "The 4f electrons of Sm are held in the core, so the line is counted from a valence band's top that leaves out their levels, though those may be the real crystal's highest filled ones.", "The sites of O are numbered as the structure lists them, and a value without a site is the mean over its atoms.", "The energies are the calculation's own, with no measured line to set their scale. In the supercell, our DFT code's search for a lower state of the electrons was off. Satellites, vibrations and surfaces are left out.", "The remaining notes are on the crystal's structure and ground state.", "Sm is calculated as trivalent, with its 4f electrons held in the core, so their moment and levels are left out. Its PAW file is pslibrary's, regenerated with an added f projector that was set by agreement with VASP.", "Sm's empty 4f level may really lie below the conduction band, and narrow the gap.", "The gap in r²SCAN is usually too narrow, unless a real 4f level lies inside it."], "values": {"binding_energy_from_the_valence_band_top_eV": 529.83, "binding_energy_from_the_valence_band_top_by_site_eV": {"O1": 529.73, "O2": 529.92}, "counted_from": "the valence band's top"}, "structure": {"cell": {"a": 6.123, "b": 7.093, "c": 10.937}, "sites": [["Sm", "4c", 0.1079, 0.25, 0], ["Sm", "4d", 0.3705, 0.5332, 0.25], ["Si", "4c", 0.612, 0.25, 0], ["O", "8e", 0.2285, 0.573, 0.0323], ["O", "8e", 0.449, 0.2362, 0.6185], ["Se", "4d", 0.0773, 0.8842, 0.25]], "relaxed_in": "r²SCAN", "starting_structure": "a calculated one from the Materials Project"}, "ground_state": {"method": "r²SCAN", "program": "our DFT code", "energy_above_hull_meV_per_atom": 0, "magnetic_order_without_4f_moments": "none"}, "notes_on_the_results": {"notes": ["The same calculation in plain r²SCAN gives a mean of 530.81 eV. Part of that difference is the core's own, and alike in all of the element's crystals."]}, "run_times": {"this_property": ["Our DFT code, HSE06 single point (32 atoms, 8 k-points): 98 s on 16 vCPUs (AMD EPYC).", "Our DFT code, r²SCAN DFPT permittivity and Born charges with their ground state (32 atoms, 24 k-points, 192-point k-mesh for the field's response in a reduced basis): 4.7 min on 16 vCPUs (AMD EPYC).", "pydefect, image-charge correction: 1 s on 4 vCPUs (Intel Xeon).", "Our DFT code, HSE06 ΔSCF core-level binding energy from a ground state and a spin-polarised core-hole run, 2 runs (64 atoms, 4 k-points): 14 to 15 min each on 32 vCPUs.", "Our DFT code, r²SCAN single point (32 atoms, 8 k-points): 15 s on 4 vCPUs (AMD EPYC).", "Our DFT code, r²SCAN ΔSCF core-level binding energy from a ground state and a spin-polarised core-hole run, 2 runs (64 atoms, 4 k-points): 43 to 50 s each on 16 vCPUs (AMD EPYC).", "Together these used 17 vCPU-hours."]}}